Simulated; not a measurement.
{"formula": "C16H13NO2", "space_group": "P-1", "property": "effective masses", "method": {"name": "r²SCAN+rVV10 without spin–orbit coupling or phonons, as the bare bands' conductivity masses, averaged over each edge's carriers at 300 K", "program": "The DFT code and BoltzTraP2 26.3.1"}, "notes": ["A carrier's mass is the harmonic mean over directions.", "The distance to the next band is the least at one k-point, among the states within 0.1 eV of the edge.", "A density-of-states mass gives the effective density of states at 300 K, and can lie under the conductivity mass where a band isn't parabolic.", "Coordinates of k are in the reciprocal axes of the conventional cell.", "The remaining notes are on the crystal's structure and ground state.", "In a crystal of molecules, the gap in r²SCAN+rVV10 was typically 35 to 45% narrower than by G₀W₀ in our tests."], "values": {"electron_mass_mₑ": 4.8, "electron_masses_by_direction_mₑ": {"at 6° from a": 2.7, "at 8° from b": 4.9, "at 5° from the normal to the ab plane": 25}, "electron_density_of_states_mass_mₑ": 5.3, "effective_density_of_conduction_states_at_300_K_per_cm3": 3e+20, "conduction_bottom_at": "near k = (−0.47, 0.08, 0.27)", "distance_to_the_next_conduction_band_eV": 0.2, "hole_mass_mₑ": 6.4, "hole_masses_by_direction_mₑ": {"at 26° from [1−11]": 3.9, "at 20° from b": 7.7, "at 13° from [10−1]": 13}, "hole_density_of_states_mass_mₑ": 5.6, "effective_density_of_valence_states_at_300_K_per_cm3": 3.4e+20, "valence_top_at": "zone-boundary point k = (0, 0, 0.5)", "distance_to_the_next_valence_band_eV": 0.02}, "structure": {"cell": {"a": 7.781, "b": 7.749, "c": 10.257, "alpha": 74.54, "beta": 88.53, "gamma": 77.63}, "sites": [["C", "2i", 0.0127, 0.2194, 0.3872], ["C", "2i", 0.0336, 0.2771, 0.5025], ["C", "2i", 0.0442, 0.0744, 0.8461], ["C", "2i", 0.1363, 0.8149, 0.1634], ["C", "2i", 0.1497, 0.1089, 0.1877], ["C", "2i", 0.1636, 0.1617, 0.3188], ["C", "2i", 0.17, 0.7774, 0.6604], ["C", "2i", 0.1756, 0.7698, 0.8103], ["C", "2i", 0.1986, 0.2807, 0.5486], ["C", "2i", 0.1935, 0.6393, 0.1488], ["C", "2i", 0.2525, 0.9203, 0.183], ["C", "2i", 0.3291, 0.1646, 0.3662], ["C", "2i", 0.3475, 0.2238, 0.4802], ["C", "2i", 0.3743, 0.5711, 0.1507], ["C", "2i", 0.4322, 0.8542, 0.1825], ["C", "2i", 0.4913, 0.6781, 0.1662], ["H", "2i", 0.0826, 0.6766, 0.4449], ["H", "2i", 0.1017, 0.5588, 0.1331], ["H", "2i", 0.16, 0.6361, 0.8734], ["H", "2i", 0.2107, 0.3268, 0.6381], ["H", "2i", 0.1973, 0.2112, -0.0007], ["H", "2i", 0.2119, 0.9012, 0.6019], ["H", "2i", 0.263, 0.6601, 0.6408], ["H", "2i", 0.2974, 0.7969, 0.8425], ["H", "2i", 0.3682, 0.3741, 0.8365], ["H", "2i", 0.4224, 0.4355, 0.1368], ["H", "2i", 0.4449, 0.1218, 0.3121], ["H", "2i", 0.477, 0.2256, 0.5157], ["H", "2i", 0.4726, 0.0653, 0.8103], ["O", "2i", 0.1833, 0.1187, 0.8646], ["O", "2i", 0.1963, 0.2497, 0.0835], ["N", "2i", 0.0313, 0.908, 0.8339]], "relaxed_in": "r²SCAN+rVV10", "starting_structure": "a measured one from the Crystallography Open Database"}, "ground_state": {"method": "r²SCAN+rVV10", "program": "dft", "energy_above_hull_meV_per_atom": 169, "magnetic_order": "none"}, "notes_on_the_results": {"notes": ["The conduction band comes within 0.02 eV of its bottom at the zone-boundary point k = (0.5, 0, −0.5) too.", "The remaining notes are on the crystal's structure and ground state.", "Its volume ends 7% smaller than in the measured structure from which it began. The calculation leaves out thermal and zero-point expansion."], "on_the_method": {"known_error": "We have no test on crystals of molecules or on bands as narrow as its electrons' and holes', whose masses depend strongly on the functional, and whose real carriers often hop as small polarons."}}, "run_times": {"this_property": ["r²SCAN+rVV10 single point with band energies, 6 runs (64 atoms, 18 k-points): from 8 s (bands at 1 k-point) to 60 s (bands at 320 k-points) on 16 vCPUs (Intel Xeon), summing to 3.6 min.", "BoltzTraP2, band interpolation and Boltzmann transport (64 atoms, 9 bands, 325 irreducible k-points): 5 s on 4 vCPUs (AMD EPYC).", "Together these used 59 vCPU-minutes."]}}